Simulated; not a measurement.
{"step": "Si2H6* + Cl* → SiH3SiH2* + HCl*", "covered_by": "Cl*, 6 in the cell, or 4.8 a nm²", "face": "tetragonal MoSi₂(112)", "about": "Part of a network of reactions for the thermal atomic layer deposition of MoSi2 on itself. The slab was cut from the crystal at rev-vdW-DF2's lattice (a = 3.215, c = 7.867 Å), and is 8.3 Å thick, with its lowest 57% of atoms held and Si outermost. In rev-vdW-DF2 it had the lowest surface energy of 19 endings of 9 low-index faces that aren't polar, each in its smallest cell, at chemical potentials midway between those of the film's equilibria with its two neighbouring solids. In rev-vdW-DF2's tests of this slab with Cl, CO and an adatom, a finer k-mesh than the energies' moved an energy of adsorption by up to 0.02 eV (1.8%), a wider cell (where the site was the same) by 0.03 eV (2.3%), and more held layers by 0.09 eV (7.4%), where the percentages are of those energies' mean size. Its outer atoms shift off their symmetric places, in patterns that lie within 0.02 eV a cell of one another. The film is taken to be this form of the crystal, though it may grow in another, or be amorphous.", "method": "Plane-wave PAW DFT in our DFT code. rev-vdW-DF2 made the structures and vibrations, from starts that learned potentials proposed, and r²SCAN+rVV10, optB88-vdW and RPBE are single points on those structures. optB88-vdW is close kin to rev-vdW-DF2, so their agreement shows little. RPBE has no dispersion, so it binds large fragments too weakly, to the slab and to each other. A star marks what is adsorbed. Energies are electronic, with no zero-point energy unless they say so. PET-MAD ran with D3 dispersion. The slab is Mo24Si60, with its lowest 48 atoms held, in a cell of 1.24 nm² by 27.5 Å, with a dipole correction. Its k-mesh is 2×2 shifted for structures and 3×3 for energies, which are extrapolated from a Gaussian smearing of 0.2 eV. Each energy had a search for lower electronic states. rev-vdW-DF2's also tested for a magnet, and the other methods have spin only where it found one. In a bond or a structure the slab's atoms are marked (s) and the layer's (l), and z is from the slab's highest atom under the layer alone. Atoms count as bonded within 1.22 times the sum of their covalent radii plus 0.1 Å, and hollows of different stacking aren't told apart. Wavenumbers are with the slab held still, so by the reduced mass the stretch of a bond to one of its atoms is too low, by up to about half where that atom is much the lighter. The layer is held still too, so the stretch of a heavy atom's bond to one of its light atoms can be several times too low. The layer's copies are spectators, and whatever the equation names is added to them. Every structure has that same count, which stay whole on the slab but are arranged anew, and its energy is taken against the layer alone, as its own search arranged it, which needn't be the lowest way. What is added can squeeze the spectators into the rest of a small cell, which can cost more than on a wide face at this coverage. Only a metal atom that is added, bare or in a complex, may bond to spectators, and not if one of its ligands is their like. Any other bond to one counts as another species, and so as another step. Whether such a layer would form, or last at a process's temperature, isn't tested here. Each reactant and product is at its lowest found, in a cell of its own with the whole layer. But Si2H6* was sought by landing the free molecule, so a lower form may lie behind a barrier. A path may pass through such a form, and the values still count from the given one.", "the_layer_alone_in_rev-vdW-DF2": {"copies_by_their_bonds": {"Cl to 1 Si": 6}}, "search": "The learned potential PET-MAD began 18 scans and 40 guesses with the bonds half made, tried tops in 64 further arrangements of the spectators, and refined the lowest. DFT tried 1 of its lowest paths, and a lower one may exist. Moves between sites, of the spectators too, are taken to be faster than the step.", "known_errors": ["Against 15 barriers of small molecules on Ru, Rh, Ir and NiAl, derived from measurements (three are those of functionals that match molecular beams, one of them RPBE), the mean absolute error was 0.41 eV (46% of the mean size) in rev-vdW-DF2, 0.50 (55%) in r²SCAN+rVV10, 0.35 (39%) in optB88-vdW and 0.16 (18%) in RPBE. On average rev-vdW-DF2 put the 7 from the gas 0.56 eV (77%) too low, the 5 splittings on the surface 0.29 eV (31%) too low and the 3 recombinations 0.28 eV (22%) too high. In rev-vdW-DF2, 29 differences between them of over 0.2 eV (0.87 on average) were 58% off, and 86% had the right sign. So rev-vdW-DF2 missed our pass mark (0.2 eV and 25%, with differences under 50% off and 85% right in sign). RPBE met it. Trends between faces are barely tested. No measured case had a halogen, a precursor or a large ligand, or was on Mo or a silicide.", "That check is of clean faces. Among spectators only two values were checked, water's binding among O on Ru and CO's barrier to burning among O on Rh (with 0.44 of a layer, against the measured 0.5), and the mean absolute error was 0.18 eV (20% of the mean size) in rev-vdW-DF2, 0.33 (37%) in r²SCAN+rVV10, 0.18 (21%) in optB88-vdW and 0.27 (30%) in RPBE. These are too few for a pass.", "A lower arrangement may exist. A fragment that is no step's reactant has seldom had such a start.", "Of 161 random states and tops on covered faces, a search twice as long from another seed found one lower by over 0.1 eV for 29 (18%), by 1.12 eV at most, and only a higher one for 25. It found one for 1 of the 2 that had none.", "In 14 random cases with no spin in the narrower cells, VASP's r²SCAN+rVV10 gave the saddles' heights over their two ends within 0.008 eV of this program's on average (1.0% of their mean size), and 0.04 eV at worst."], "outcome": "The top is a saddle that was converged on DFT's forces, with a negative curvature along its mode. DFT relaxations from its two sides gave the structures before and after it. Those could stop at 0.05 eV/Å, so either may be a shelf and no true minimum.", "top_above_the_reactants_eV": {"covered": {"rev-vdW-DF2": 1.24, "r²SCAN+rVV10": 1.35, "optB88-vdW": 1.35, "RPBE": 1.45, "range": "0.21 eV, 16% of their mean size (0.11 eV without RPBE)"}, "clean": {"rev-vdW-DF2": 1.41, "r²SCAN+rVV10": 1.5, "optB88-vdW": 1.51, "RPBE": 1.63}}, "top_above_the_products_eV": {"covered": {"rev-vdW-DF2": 0.72, "r²SCAN+rVV10": 0.79, "optB88-vdW": 0.75, "RPBE": 0.76, "range": "0.07 eV, 9% of their mean size (0.07 eV without RPBE)"}, "clean": {"rev-vdW-DF2": 0.81, "r²SCAN+rVV10": 0.89, "optB88-vdW": 0.86, "RPBE": 1.06}}, "reaction_energy_eV": {"covered": {"rev-vdW-DF2": 0.52, "r²SCAN+rVV10": 0.57, "optB88-vdW": 0.6, "RPBE": 0.69, "range": "0.17 eV, 29% of their mean size (0.08 eV without RPBE)", "signs": "agree"}, "clean": {"rev-vdW-DF2": 0.6, "r²SCAN+rVV10": 0.61, "optB88-vdW": 0.66, "RPBE": 0.57}}, "rise_of_the_top_from_the_clean_face_eV": {"rev-vdW-DF2": 0.51, "r²SCAN+rVV10": 0.51, "optB88-vdW": 0.42, "RPBE": 1.15, "range": "0.73 eV, 113% of their mean size (0.09 eV without RPBE)", "signs": "agree"}, "rates": {"about": "By transition-state theory, at kT/h over the highest in free energy of the top and the two sides, with no tunnelling, diffusion or count of equivalent paths. Where two fragments meet, a constant is per site, and is to be multiplied by both coverages. The adsorbate's atoms vibrate harmonically on a rigid slab, with imaginary modes and those under 50 cm⁻¹ raised to that, which understates the entropy of what is loosely bound. They leave out the layer's own vibrations and the entropy of its arrangements.", "°C": [200, 300, 400], "forward": {"rev-vdW-DF2_zero_point_change_to_the_top_eV": -0.12, "rev-vdW-DF2_prefactor_over_the_top_at_300_°C_per_s": "4.8e+12", "log10_rate_constant_per_s": {"rev-vdW-DF2": [0.6, 2.8, 4.3], "r²SCAN+rVV10": [-0.6, 1.8, 3.5], "optB88-vdW": [-0.5, 1.8, 3.5], "RPBE": [-1.6, 0.9, 2.7], "range": [2.2, 1.9, 1.6], "range_without_RPBE": [1.2, 1.0, 0.8]}}, "backward": {"rev-vdW-DF2_zero_point_change_to_the_top_eV": -0.09, "rev-vdW-DF2_prefactor_over_the_top_at_300_°C_per_s": "2.0e+12", "log10_rate_constant_per_s": {"rev-vdW-DF2": [5.6, 6.8, 7.6], "r²SCAN+rVV10": [4.9, 6.2, 7.1], "optB88-vdW": [5.2, 6.5, 7.4], "RPBE": [5.2, 6.4, 7.3], "range": [0.7, 0.6, 0.5], "range_without_RPBE": [0.7, 0.6, 0.5]}}}, "in_rev-vdW-DF2": {"apart": {"Si2H6*": "it lies clear of the slab", "Cl*": "Cl to 1 Si", "HCl*": "no bond to the slab", "SiH3SiH2*": "Si to 1 Si"}, "along_the_path": {"before": {"eV_against_the_top_on_the_structures_mesh": -0.64, "parting_Si1–H2_Å": 1.55, "forming_H2–Cl9_Å": 2.84, "bonded": "H to 1 Si; Cl to 1 Si"}, "top": {"eV_against_the_top_on_the_structures_mesh": 0.0, "parting_Si1–H2_Å": 1.82, "forming_H2–Cl9_Å": 1.68, "bonded": "Si to 1 Si; Cl to 1 Si"}, "after": {"eV_against_the_top_on_the_structures_mesh": -0.75, "parting_Si1–H2_Å": 3.96, "forming_H2–Cl9_Å": 1.32, "bonded": "Si to 1 Si"}}, "at_the_top": {"bonds_to_the_slab_Å": {"Si1–Si(s)": [2.55], "Cl9–Si(s)": [2.6]}, "own_bonds_Å": {"Si1–H2": 1.82, "Si1–H3": 1.5, "Si1–H4": 1.49, "Si1–Si5": 2.35, "Si5–H6": 1.49, "Si5–H7": 1.49, "Si5–H8": 1.49, "H2–Cl9": 1.68}, "bader_charge_e": -0.24, "bader_charges_e": {"Si1": 1.34, "H2": -0.08, "H3": -0.61, "H4": -0.61, "Si5": 2.1, "H6": -0.63, "H7": -0.63, "H8": -0.63, "Cl9": -0.48}, "work_function_eV": {"the_layer_alone": 5.84, "with_it": 5.34}, "wavenumbers_cm-1": "811i 49 61 74 87 111 138 185 205 232 356 406 462 469 594 675 694 826 881 901 911 1024 2096 2154 2157 2170 2186", "to_the_nearest_spectators_Å": ["Cl9–Cl(l) 3.53", "Cl9–Cl(l) 3.71", "Cl9–Cl(l) 3.72"], "structure_Å": "Si1 0.00 0.00 2.36; H2 -1.65 0.21 1.63; H3 1.40 -0.17 1.86; H4 -0.11 1.34 3.02; Si5 -0.66 -1.87 3.64; H6 -0.84 -3.02 2.71; H7 -1.93 -1.57 4.36; H8 0.43 -2.17 4.61; Cl9 -3.22 0.59 2.06; Si(s) -0.68 0.08 -0.09; Si(s) -3.23 0.84 -0.53; Cl(l) -5.71 3.04 2.61; Cl(l) -3.18 4.15 1.00; Cl(l) -4.11 -3.02 2.09"}}, "notes_on_the_results": {"doubts": ["Cl*, with the layer, moves an atom of the slab by about 1.36 Å, so it doesn't simply lie on the face as that was cut.", "SiH3SiH2*, with the layer, moves an atom of the slab by about 1.37 Å, so it doesn't simply lie on the face as that was cut.", "The top, with the layer, moves an atom of the slab by about 1.58 Å, so it doesn't simply lie on the face as that was cut."]}, "run_times": ["a search for a fragment's layers with the learned potential PET-MAD (102 atoms): 1,778 s on 16 vCPUs (AMD EPYC).", "anneals by molecular dynamics, and relaxations with a learned potential, and not DFT (90 atoms): 94 s on one shared H100.", "relaxations with a learned potential, and not DFT (90 atoms): 1 s on one shared H100.", "rev-vdW-DF2 relaxation of a slab in our DFT code, 5 runs (90 atoms): 42 to 152 s each on 16 vCPUs (AMD EPYC, Intel Xeon).", "rev-vdW-DF2 single point on a slab in our DFT code, with a search for lower electronic states, 4 runs (90 to 99 atoms): 28 to 498 s each on 16 vCPUs (AMD EPYC, Intel Xeon).", "a search for a fragment's poses with the learned potential PET-MAD (92 atoms): 175 s on 16 vCPUs (AMD EPYC).", "a search for a step's saddles with the learned potential PET-MAD, 2 runs (93 to 99 atoms): 1,855 to 2,039 s each on 16 vCPUs (AMD EPYC).", "a search for a fragment's poses among spectators with the learned potential PET-MAD (98 atoms): 368 s on 16 vCPUs (Intel Xeon).", "rev-vdW-DF2 search for a saddle and its ends in our DFT code, with the learned potential PET-MAD choosing the steps (99 atoms): 583 s on 16 vCPUs (Intel Xeon).", "r²SCAN+rVV10 single point on a slab in our DFT code, with a search for lower electronic states, 2 runs (90 to 99 atoms): 126 to 170 s each on 16 vCPUs (AMD EPYC).", "optB88-vdW single point on a slab in our DFT code, with a search for lower electronic states, 2 runs (90 to 99 atoms): 61 to 67 s each on 16 vCPUs (Intel Xeon).", "RPBE single point on a slab in our DFT code, with a search for lower electronic states, 2 runs (90 to 99 atoms): 65 to 69 s each on 16 vCPUs (Intel Xeon).", "rev-vdW-DF2 force constants of an adsorbate by finite differences in our DFT code, 2 runs (99 atoms): 383 to 407 s each on 16 vCPUs (AMD EPYC, Intel Xeon)."]}